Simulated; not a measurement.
{"fragment": "CHNCH", "formula": "C2H2N", "face": "IrAl(110)", "about": "Part of a network of reactions for the thermal atomic layer deposition of IrAl on itself. The slab was cut from the crystal at rev-vdW-DF2's lattice (a = 3.006 Å), and is 6.5 Å thick, with its lowest 50% of atoms held and Al and Ir outermost. In rev-vdW-DF2 it had the lowest surface energy, by only 1 to 3%, of 8 endings of 5 low-index faces that aren't polar, each in its smallest cell, at chemical potentials midway between those of the film's equilibria with its two neighbouring solids. In rev-vdW-DF2's tests of this slab with Cl, CO and an adatom, a finer k-mesh than the energies' moved an energy of adsorption by up to 0.04 eV (2.2%), a wider cell (where the site was the same) by 0.02 eV (1.0%), and more held layers by 0.08 eV (4.1%), where the percentages are of those energies' mean size.", "method": "Plane-wave PAW DFT. rev-vdW-DF2 made the structures and vibrations, from starts that learned potentials proposed, and r²SCAN+rVV10, optB88-vdW and RPBE are single points on those structures. optB88-vdW is close kin to rev-vdW-DF2, so their agreement shows little, and RPBE has no dispersion, so it binds large fragments too weakly. A star marks what is adsorbed. Each fragment is alone in its cell on a clean face, where a film that grows is crowded and rough. Energies are electronic, with no zero-point energy unless they say so. The slab is Al32Ir32, with its lowest 32 atoms held, in a cell of 1.02 nm² by 22.5 Å, with a dipole correction. Its k-mesh is 2×2 shifted for structures and 3×3 for energies, which are extrapolated from a Gaussian smearing of 0.2 eV. Each energy had a search for lower electronic states. rev-vdW-DF2's also tested for a magnet, and the other methods have spin only where it found one. Free molecules and solids were relaxed in rev-vdW-DF2 too, in cells and meshes of their own, and each method has one cutoff for them and the slab. Atoms count as bonded within 1.22 times the sum of their covalent radii plus 0.1 Å, and hollows of different stacking aren't told apart. Wavenumbers are with the slab held still, so by the reduced mass the stretch of a bond to one of its atoms is too low, by up to about half where that atom is much the lighter.", "search": "The learned potential PET-MAD relaxed 112 starts, which were made by docking it at random sites. It then tried 64 changes to the lowest. Another learned potential relaxed 144 more starts. DFT relaxed 2 of the proposed structures.", "known_errors": ["Against 9 binding energies of H, O and small molecules on Ru, Rh and Ir, derived from measurements, the mean absolute error was 0.33 eV (29% of the mean size) in rev-vdW-DF2, 0.49 (43%) in r²SCAN+rVV10, 0.33 (29%) in optB88-vdW and 0.29 (25%) in RPBE. In rev-vdW-DF2, all of them were too strong. RPBE's error is mostly that of NH₃ and two alkanes, which it binds too weakly or not at all. In rev-vdW-DF2, 7 differences between them of over 0.2 eV (0.61 on average) were 25% off, and 100% had the right sign. So rev-vdW-DF2 missed our pass mark (0.2 eV and 25%, with differences under 50% off and 85% right in sign). Trends between faces are barely tested. No measured case had a halogen, a precursor or a large ligand, or was on Mo or a compound.", "A random 75 early fragments were searched again, about three times as hard and from another seed. In rev-vdW-DF2 that found a state over 0.1 eV lower (3% of a mean formation energy) in 6 of them, by at most 0.8 eV. The larger ones among them had had about 50 to 65 starts on PET-MAD, where later ones have 112."], "first_starts_that_became_something_else_on_PET-MAD": {"CHNC* + H*": 2, "cyclo[CHCHN]*": 2, "CHCHN*": 1}, "formation_energy_eV": {"reaction": "2 CH4(g) + NH3(g) → CHNCH* + 4.5 H2(g)", "rev-vdW-DF2": 2.98, "r²SCAN+rVV10": 3.29, "optB88-vdW": 2.98, "RPBE": 3.81, "range": "0.83 eV, 25% of their mean size (0.31 eV without RPBE)", "signs": "agree"}, "in_rev-vdW-DF2": {"bonded": "C to 1 Ir (×2)", "bonds_to_the_slab_Å": {"C1–Ir(s)": [2.0], "C4–Ir(s)": [1.99]}, "own_bonds_Å": {"C1–H2": 1.1, "C1–N3": 1.33, "N3–C4": 1.33, "C4–H5": 1.1}, "bader_charge_e": -0.35, "bader_charges_e": {"C1": 0.36, "H2": 0.05, "N3": -1.16, "C4": 0.36, "H5": 0.05}, "work_function_eV": {"clean": 5.22, "with_it": 5.25}, "d_band_centre_of_the_bonded_atoms_when_clean_eV": -1.69, "largest_move_of_a_slab_atom_Å": 0.16, "wavenumbers_cm-1": "82 151 212 439 454 575 711 788 803 1142 1180 1293 1358 2987 2989", "poses_and_their_eV_above_it_on_the_structures_mesh": [["C to 1 Ir (×2)", 0.0], ["C to 1 Al and 1 Ir (×2)", 0.25]], "structure_Å": "C1 0.00 0.00 1.89; H2 0.50 0.71 2.56; N3 -0.67 -0.95 2.53; C4 -1.34 -1.91 1.89; H5 -1.84 -2.62 2.56; Ir(s) 0.18 0.25 -0.08; Ir(s) -1.52 -2.16 -0.08"}, "run_times": ["a search for a fragment's poses with the learned potential PET-MAD (69 atoms): 300 s on 16 vCPUs (AMD EPYC).", "relaxations with a learned potential, and not DFT (69 atoms): 17 s on one shared H100.", "rev-vdW-DF2 relaxation of a slab, 3 runs (64 to 69 atoms): 18 to 104 s each on 16 vCPUs (AMD EPYC, Intel Xeon).", "rev-vdW-DF2 single point on a slab, with a search for lower electronic states, 3 runs (64 to 69 atoms): 18 to 307 s each on 16 vCPUs (AMD EPYC, Intel Xeon).", "r²SCAN+rVV10 single point on a slab, with a search for lower electronic states, 2 runs (64 to 69 atoms): 67 to 73 s each on 16 vCPUs (AMD EPYC).", "optB88-vdW single point on a slab, with a search for lower electronic states, 2 runs (64 to 69 atoms): 24 to 46 s each on 16 vCPUs (AMD EPYC, Intel Xeon).", "RPBE single point on a slab, with a search for lower electronic states, 2 runs (64 to 69 atoms): 18 to 22 s each on 16 vCPUs (AMD EPYC).", "rev-vdW-DF2 force constants of an adsorbate by finite differences in the DFT code (69 atoms): 256 s on 16 vCPUs (AMD EPYC)."]}